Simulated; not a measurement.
{"formula": "CaCrRhP2", "space_group": "I-4m2", "property": "magnetic moments under pressure", "method": {"name": "r²SCAN, from cells of slightly less and more volume with the shape and atoms relaxed, at 0 K", "program": "dft", "known_error": "In our tests of r²SCAN on three strongly magnetic metals, the net moment's fall with pressure was within 12% of the measured one in two of them, but three times too small in YFe₂, and in 29 crystals whose d ln m/d ln V was 1 or more, another meta-GGA found no magnetic order in half, and typically differed by a factor of two in the rest."}, "notes": ["The remaining notes are on the crystal's structure and ground state.", "r²SCAN puts the magnetic metals Cr, Fe and Co too low in energy beside many of their compounds, so one that has been made can seem unstable, most of all where that element is among its competing phases.", "r²SCAN can give a metal moments that are too large, or that the real one lacks, and can choose the wrong order."], "caution": "The crystal's structure or ground state is in some doubt; see the notes after the results.", "structure": {"cell": {"a": 4.008, "c": 9.901}, "sites": [["Ca", "2a", 0, 0, 0], ["Cr", "2c", 0, 0.5, 0.25], ["Rh", "2d", 0, 0.5, 0.75], ["P", "4e", 0, 0, 0.3795]], "relaxed_in": "r²SCAN", "starting_structure": "a calculated one from the Alexandria database"}, "values": {"log_moment_slope_with_log_volume": 0.91, "hydrostatic_bulk_modulus_GPa": 111}, "ground_state": {"method": "r²SCAN", "program": "dft", "energy_above_hull_meV_per_atom": 2, "magnetic_order": "antiferromagnetic"}, "notes_on_the_results": {"notes": ["With 2% less and more volume (steps of 0.02 in ln V), and the shape and atoms relaxed, in the same magnetic order, the pressure changes by +2.36 and −2.07 GPa, which is a bulk modulus of 111 GPa. Each 1% of volume changes a by 0.29% and c by 0.42%.", "The integral of the spin density's size, which is 0.69 μB per atom, changes by −1.97% when squeezed and by +1.69% when stretched, so d ln m/d ln V is 0.91.", "The remaining notes are on the crystal's structure and ground state.", "A non-collinear magnetic order, of which none was calculated, is likely to be lower.", "In its magnetic order, a distortion strains the crystal by up to 0.3%, which is averaged out in the structure that is given."]}, "run_times": {"this_property": ["r²SCAN relaxation in a fixed cell, 9 runs (10 atoms, 576 k-points, spin-polarised): from 30 s (3 steps) to 53 s (4 steps) on 16 vCPUs, summing to 6.1 min."]}}